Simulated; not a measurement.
{"formula": "C34H32N4O8Zn2", "space_group": "P-1", "property": "effective masses", "method": {"name": "r²SCAN+rVV10 without spin–orbit coupling or phonons, as the bare bands' conductivity masses, averaged over each edge's carriers at 300 K", "program": "The DFT code and BoltzTraP2 26.3.1"}, "notes": ["A carrier's mass is the harmonic mean over directions.", "The distance to the next band is the least at one k-point, among the states within 0.1 eV of the edge.", "A density-of-states mass gives the effective density of states at 300 K, and can lie under the conductivity mass where a band isn't parabolic.", "Values are capped at 50 mₑ. A heavier mass is only rough, and the interpolation's noise can make it far too light.", "Coordinates of k are in the reciprocal axes of the conventional cell.", "The remaining notes are on the crystal's structure and ground state.", "The gap in r²SCAN+rVV10 is typically 20 to 30% too narrow, by our tests."], "caution": "Some of these results are doubtful; see the notes after them.", "values": {"electron_mass_mₑ": "over 50", "electron_masses_by_direction_mₑ": {"at 26° from [101]": "over 50", "at 10° from [10−1]": "over 50", "normal to the ac plane": "over 50"}, "electron_mass_within_layers_mₑ": "over 50", "electron_density_of_states_mass_mₑ": 16, "effective_density_of_conduction_states_at_300_K_per_cm3": 1.6e+21, "conduction_bottom_at": "zone-boundary point k = (0, 0.5, 0)", "distance_to_the_next_conduction_band_eV": 0.17, "hole_mass_mₑ": 42, "hole_masses_by_direction_mₑ": {"at 3° from a": 18, "at 22° from b": "over 50", "at 17° from the normal to the ab plane": "over 50"}, "hole_mass_within_layers_mₑ": 32, "hole_density_of_states_mass_mₑ": 18, "effective_density_of_valence_states_at_300_K_per_cm3": 1.9e+21, "valence_top_at": "zone-boundary point k = (0.5, 0, 0)", "distance_to_the_next_valence_band_eV": 0.0}, "structure": {"cell": {"a": 7.748, "b": 10.185, "c": 10.252, "alpha": 91.76, "beta": 107.42, "gamma": 106.31}, "sites": [["N", "2i", 0.1339, 0.0297, 0.1364], ["N", "2i", 0.2737, 0.8369, 0.5912], ["H", "2i", 0.0378, 0.8202, 0.0494], ["H", "2i", 0.0425, 0.8669, 0.8188], ["H", "2i", 0.0533, 0.9191, 0.5625], ["H", "2i", 0.1176, 0.893, 0.2886], ["H", "2i", 0.1103, 0.5234, 0.0902], ["H", "2i", 0.156, 0.0457, 0.875], ["H", "2i", 0.1787, 0.0718, 0.3442], ["H", "2i", 0.1801, 0.6699, 0.9123], ["H", "2i", 0.2274, 0.2764, 0.8969], ["H", "2i", 0.2711, 0.9139, 0.0565], ["H", "2i", 0.2787, 0.3267, 0.2297], ["H", "2i", 0.2648, 0.1618, 0.6405], ["H", "2i", 0.383, 0.794, 0.2882], ["H", "2i", 0.4655, 0.4297, 0.37], ["H", "2i", 0.4845, 0.2285, 0.081], ["H", "2i", 0.4915, 0.2299, 0.3736], ["Zn", "2i", 0.1003, 0.6426, 0.5214], ["C", "2i", 0.054, 0.9527, 0.8912], ["C", "2i", 0.128, 0.9217, 0.0371], ["C", "2i", 0.2008, 0.997, 0.277], ["C", "2i", 0.2049, 0.4616, 0.3529], ["C", "2i", 0.2067, 0.9442, 0.5959], ["C", "2i", 0.2482, 0.4333, 0.6996], ["C", "2i", 0.2554, 0.5654, 0.09], ["C", "2i", 0.2946, 0.6497, -0.0077], ["C", "2i", 0.3252, 0.0779, 0.6393], ["C", "2i", 0.3411, 0.4313, 0.2851], ["C", "2i", 0.3741, 0.3207, 0.9021], ["C", "2i", 0.3984, 0.5318, 0.1902], ["C", "2i", 0.4085, 0.0097, 0.3214], ["C", "2i", 0.4132, 0.4087, 0.8057], ["C", "2i", 0.4614, 0.8599, 0.6324], ["C", "2i", 0.4791, 0.8984, 0.3195], ["C", "2i", 0.4818, 0.7069, -0.0042], ["O", "2i", 0.0797, 0.359, 0.3688], ["O", "2i", 0.1039, 0.3294, 0.6461], ["O", "2i", 0.2322, 0.5856, 0.395], ["O", "2i", 0.2624, 0.5542, 0.6698]], "relaxed_in": "r²SCAN+rVV10", "starting_structure": "a measured one from the Crystallography Open Database"}, "ground_state": {"method": "r²SCAN+rVV10", "program": "dft", "energy_above_hull_meV_per_atom": 169, "magnetic_order": "none"}, "notes_on_the_results": {"notes": ["Electrons, whose edge lies at the zone-boundary point k = (0, 0.5, 0): 64 mₑ at 26° from [101], 150 at 10° from [10−1] and 2200 normal to the ac plane, with a harmonic mean of 130. Within the layers the mass runs from 76 mₑ at 6° from the normal to the bc plane to 280 at 6° from [011], with a harmonic mean of 120. Their density-of-states mass, with all bands and valleys, is 16.3 mₑ. At the edge's own wavevector, the next band lies 0.20 eV higher. Among the states within 0.1 eV of the edge, that vertical distance falls to about 0.17 eV.", "Holes, whose edge lies at the zone-boundary point k = (0.5, 0, 0): 17.5 mₑ at 3° from a, 120 at 22° from b and 190 at 17° from the normal to the ab plane, with a harmonic mean of 42.4. Within the layers the mass runs from 17.5 mₑ at 3° from a to 170 at 11° from [111], with a harmonic mean of 31.8, or 26.0 with the heavier counted as 50. Their density-of-states mass, with all bands and valleys, is 18.1 mₑ. At the edge's own wavevector, the next band lies 0.02 eV lower. Among the states within 0.1 eV of the edge, that vertical distance falls to zero."], "on_the_method": {"known_error": "We have no test on bands as narrow as its electrons' and holes', whose masses depend strongly on the functional, and whose real carriers often hop as small polarons."}}, "run_times": {"this_property": ["r²SCAN+rVV10 single point with band energies, 5 runs (80 atoms, 18 k-points): from 11 s (bands at 1 k-point) to 94 s (bands at 320 k-points) on 16 vCPUs (AMD EPYC), summing to 3.9 min.", "BoltzTraP2, band interpolation and Boltzmann transport (80 atoms, 8 bands, 46 irreducible k-points): 3 s on 4 vCPUs (AMD EPYC).", "Together these used 63 vCPU-minutes."]}}